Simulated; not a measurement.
{"formula": "K2GeSe3", "space_group": "P-1", "property": "point defect", "of": {"defect": "Se on Ge's site"}, "method": {"name": "HSE06 supercell at one k-point, with the atoms held where r²SCAN+rVV10 left them after a search in PBEsol, and corrected for its size", "program": "VASP 6.6.1, with our DFT code for the band gap and the permittivities, and pydefect 0.10.1 for the correction", "known_error": "This sort of defect wasn't checked systematically, but donors' levels deeper than 0.1 eV were 0.3 eV from measured ones on average, and anion vacancies' 0.5 eV."}, "notes": ["Charges from +2 to −2 were calculated, in a supercell of 48 atoms whose images lie 11.6 Å apart. There, at one mean-value k-point, away from Γ, VASP relaxed 19 defect structures with PBEsol, and then, with r²SCAN+rVV10, the best at each charge that the defect held. A relaxation stops, often at its first step in the second functional, once it is predicted to gain under 4 meV more in the first or 8 meV in the second, and that gain is counted. One that runs out of steps may have up to 50 meV left. The size correction (after Kumagai and Oba) uses a static permittivity of 6.7 to 8.1 by axis.", "Only the nearest neighbours are listed, so longer bonds may be left out.", "The remaining notes are on the crystal's structure and ground state.", "The gap in r²SCAN+rVV10 is typically 20 to 30% too narrow, by our tests."], "caution": "Some of these results are doubtful; see the notes after them.", "values": {"host_band_gap_eV": 2.67, "stable_charges": [2, 0, -1, -2], "further_charges_may_be_stable": true, "transition_levels": [{"charges": "+2/0", "above_valence_band_eV": 0.31, "below_conduction_band_eV": 2.36}, {"charges": "0/-1", "above_valence_band_eV": 1.88, "below_conduction_band_eV": 0.79}, {"charges": "-1/-2", "above_valence_band_eV": 2.08, "below_conduction_band_eV": 0.59}]}, "structure": {"cell": {"a": 6.811, "b": 7.371, "c": 8.497, "alpha": 74.47, "beta": 72.64, "gamma": 66.77}, "sites": [["K", "2i", 0.1004, 0.2023, 0.1176], ["K", "2i", 0.3563, 0.5368, 0.3146], ["Ge", "2i", 0.3594, 0.0596, 0.6872], ["Se", "2i", 0.1564, 0.3874, 0.716], ["Se", "2i", 0.2761, 0.9552, 0.4705], ["Se", "2i", 0.3708, 0.8132, 0.921]], "relaxed_in": "r²SCAN+rVV10", "starting_structure": "a calculated one from the Materials Project"}, "ground_state": {"method": "r²SCAN+rVV10", "program": "our DFT code", "energy_above_hull_meV_per_atom": 0, "magnetic_order": "none"}, "notes_on_the_results": {"notes": ["VASP then ran HSE06 on five of the defect's structures and on the perfect cell, with the atoms held. Those are the states that were stable in r²SCAN or might become so, and the hybrid hasn't tested any other charge. The valence-band top is the perfect cell's highest level, moved by r²SCAN's step from its k-point to the true top, and the gap of 2.7 eV is HSE06's by our DFT code.", "As the Fermi level rises through the gap, the defect's charge goes from +2 to 0, then −1, then −2. (+2/0) lies 0.31 eV above the valence-band top and 2.36 eV below the conduction-band bottom. It takes more than one electron at once, but there the charge +1 lies 0.02 eV higher, so near that a negative U isn't shown. (0/−1) lies 1.88 eV above the valence-band top and 0.79 eV below the conduction-band bottom. (−1/−2) lies 2.08 eV above the valence-band top and 0.59 eV below the conduction-band bottom.", "Counting from the valence-band top, the study from r²SCAN+rVV10's energies, in the same gap, has (+2/+1) at 0.18 eV; (+1/0) at 0.31 eV; (0/−1) at 1.71 eV; (−1/−2) at 2.08 eV.", "At a charge of +2, it has 3 Se at 2.31 to 2.45 Å, where Ge had 4 Se at 2.30 to 2.46 Å (of which 1 Se is now 3.42 Å away), and lies 0.7 Å off the site, and one Se atom has moved 1.2 Å away from the defect's site, and two Se have formed a bond of 2.39 Å. At a charge of 0, it has 3 Se at 2.35 to 2.46 Å, where Ge had 4 Se at 2.30 to 2.46 Å (of which 1 Se is now 3.06 Å away), and lies 0.3 Å off the site. At a charge of −1, with one unpaired electron and 78% of the atoms' spin on two Se, it has 2 Se at 2.38 Å, where Ge had 4 Se at 2.30 to 2.46 Å (of which 2 Se are now 3.01 to 3.07 Å away), and lies 0.6 Å off the site. At a charge of −2, it has 3 Se at 2.43 to 2.91 Å, where Ge had 4 Se at 2.30 to 2.46 Å (of which 1 Se is now 3.63 Å away), and lies 0.8 Å off the site.", "The charge −1 is stable by only 0.10 eV, which is within this method's error, so it may not be stable at all. In the study in r²SCAN, the last hole at a charge of +2 is bound hardly more deeply, if at all, than one that traps itself in the perfect crystal, which gains 0.38 eV with its self-interaction avoided. So it may belong or pass to the host, and that charge may not be stable. HSE06 often makes so wide a gap too narrow, by a few tenths of an eV or, in the widest, by over 2 eV, so levels may lie further from one edge or both than is given, and one just inside the true gap may be missed."]}, "run_times": {"this_property": ["Our DFT code, r²SCAN single point, 2 runs (12 atoms): 11 s (36 k-points) and 33 s (120 k-points) on 4 vCPUs (Intel Xeon 6975P-C).", "Our DFT code, r²SCAN single point with band energies, 2 runs (12 atoms): 13 s (60 k-points, bands at 4 k-points) and 25 s (36 k-points, bands at 106 k-points) on 4 vCPUs.", "Our DFT code, r²SCAN single point with band energies, 2 runs (12 atoms, 36 k-points): 9 s (bands at 45 k-points) and 24 s (bands at 53 k-points) on 16 vCPUs (AMD EPYC).", "Our DFT code, HSE06 single point with band energies (12 atoms, 36 k-points, bands at 3 k-points): 1.9 min on 32 vCPUs (AMD EPYC).", "Our DFT code, r²SCAN DFPT Γ-point phonons, permittivity and Born charges with their ground state (12 atoms, 48 k-points, further k-points of its own for the field's response): 46 s on 16 vCPUs (AMD EPYC).", "pydefect, finite-size charge corrections, 22 runs: 2 to 3 s each on 4 vCPUs (AMD EPYC), summing to 52 s.", "Its runs, timed or not, include those on the perfect crystal, and the semilocal search for the defect's structures."]}}